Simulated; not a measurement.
{"series": "A film of a wurtzite-type crystal (0001), 8 cation planes thick, at the polar bulk's lattice, between Rh-ended RhAl(001) electrodes", "what_changes": "the film", "about": "These values are gathered from the members' own records, and the series may have further members that aren't given here. A pair of members is compared in the methods that have both. The methods disagree on it if two put it in opposite orders, each by more than any stated margin, and it's otherwise too close to tell if one is within that margin. Signs are counted likewise. A percentage is null where the mean size is within the margin. Agreement between methods doesn't show that they're right.", "quantities": [{"quantity": "the electron barrier at the top electrode, with the polarisation pointing towards it, with HSE06's band edges, in eV", "methods_and_checks": ["Each is a shorted, periodic stack at 0 K, relaxed in r²SCAN+rVV10 in VASP from one domain, with interfaces that the learned potential PET-MAD proposed. The other methods are single points on that structure. The electrodes are strained onto the film, by amounts and in cells that can differ between members. An alloy is one ordered arrangement. A stack with an electrode of pure Fe, Co or Ni has collinear spin, and any other has no spin, even if it's magnetic. A barrier is the distance from the Fermi level to the film's band edge, extrapolated to its outermost cations along the straight line of the electrostatic potential at its middle's atoms, whose slope is the field. In a polar (001) fluorite that line is fitted with a tail from each face, which falls to 31% a plane, so its field is the one that the middle would have without the faces' distortions. The values with HSE06's edges are r²SCAN+rVV10's, moved by HSE06's shift of the edge in the film's bulk, so for one bulk their changes are r²SCAN+rVV10's own. These ideal interfaces miss our marks against measured ones, which are rough, oxidised and full of defects. Our 52 barriers with HSE06's edges are a mean of 0.6 eV (28%) off, counting three that we couldn't calculate as wholly wrong, and their changes between electrodes 0.47 eV (94%), with 71% of signs right. In GaN the Fermi level always came out too near the valence band, by up to 1.2 eV. In our own tests, HSE06 in the whole stack differed from its edges alone by a mean of 0.15 eV, and by up to 0.7 (25%). An electrode twice as thick moved two stacks' barriers by up to 0.07 eV (3%), and Quantum ESPRESSO matched VASP's PBEsol barriers to a mean of 0.01 eV (under 1%). Faces of nearly the same energy can have very different barriers, and the search can miss a lower one. Between HfO₂, Hf₀.₅Zr₀.₅O₂ and ZrO₂ on one electrode, beyond the usual shift between those films, 30% of the barriers differed by over 0.25 eV (14% of their mean), and the worst by 2.5 eV, which can reverse the change on switching. So such a difference may come from the face that was found, and not from the film or electrode."], "members": [{"member": "Al₀.₆₇Sc₀.₃₃N", "note": "Its cell has 83 Å², with an electrode strained by up to 5%.", "HSE06's edges on r²SCAN+rVV10's line-up": 1.26}, {"member": "Ga₀.₆₇Sc₀.₃₃N", "note": "Its cell has 85 Å², with an electrode strained by up to 4%.", "HSE06's edges on r²SCAN+rVV10's line-up": 2.08}, {"member": "Zn₀.₆₇Mg₀.₃₃O", "note": "Its cell has 82 Å², with an electrode strained by up to 6%. It has doubts on a band edge that may pin a lower method.", "HSE06's edges on r²SCAN+rVV10's line-up": 0.92}]}, {"quantity": "the electron barrier at the top electrode, with the polarisation pointing towards it, in eV", "methods_and_checks": ["Each is a shorted, periodic stack at 0 K, relaxed in r²SCAN+rVV10 in VASP from one domain, with interfaces that the learned potential PET-MAD proposed. The other methods are single points on that structure. The electrodes are strained onto the film, by amounts and in cells that can differ between members. An alloy is one ordered arrangement. A stack with an electrode of pure Fe, Co or Ni has collinear spin, and any other has no spin, even if it's magnetic. A barrier is the distance from the Fermi level to the film's band edge, extrapolated to its outermost cations along the straight line of the electrostatic potential at its middle's atoms, whose slope is the field. In a polar (001) fluorite that line is fitted with a tail from each face, which falls to 31% a plane, so its field is the one that the middle would have without the faces' distortions. These ideal interfaces miss our marks against measured ones, which are rough, oxidised and full of defects. Our 52 barriers with HSE06's edges are a mean of 0.6 eV (28%) off, counting three that we couldn't calculate as wholly wrong, and their changes between electrodes 0.47 eV (94%), with 71% of signs right. In GaN the Fermi level always came out too near the valence band, by up to 1.2 eV. In our own tests, HSE06 in the whole stack differed from its edges alone by a mean of 0.15 eV, and by up to 0.7 (25%). An electrode twice as thick moved two stacks' barriers by up to 0.07 eV (3%), and Quantum ESPRESSO matched VASP's PBEsol barriers to a mean of 0.01 eV (under 1%). Faces of nearly the same energy can have very different barriers, and the search can miss a lower one. Between HfO₂, Hf₀.₅Zr₀.₅O₂ and ZrO₂ on one electrode, beyond the usual shift between those films, 30% of the barriers differed by over 0.25 eV (14% of their mean), and the worst by 2.5 eV, which can reverse the change on switching. So such a difference may come from the face that was found, and not from the film or electrode."], "members": [{"member": "Al₀.₆₇Sc₀.₃₃N", "note": "Its cell has 83 Å², with an electrode strained by up to 5%.", "r²SCAN+rVV10": 0.92, "PBEsol": 0.7, "LDA": 0.66, "RPBE": 0.79, "TASK": 1.29}, {"member": "Ga₀.₆₇Sc₀.₃₃N", "note": "Its cell has 85 Å², with an electrode strained by up to 4%.", "r²SCAN+rVV10": 1.75, "PBEsol": 1.49, "LDA": 1.54, "RPBE": 1.58}, {"member": "Zn₀.₆₇Mg₀.₃₃O", "note": "Its cell has 82 Å², with an electrode strained by up to 6%. It has doubts on a band edge that may pin a lower method.", "r²SCAN+rVV10": 0.53, "PBEsol": 0.26, "LDA": 0.27, "RPBE": 0.41}], "agreement": {"margin": 0.05, "all methods": {"on_each_member's_sign": {"agree": 3, "disagree": 0}, "on_each_pair's_order": {"agree": 3, "disagree": 0}}, "PBEsol against r²SCAN+rVV10": {"on_each_member's_sign": {"agree": 3, "disagree": 0}, "on_each_pair's_order": {"agree": 3, "disagree": 0}, "mean_difference": -0.25, "mean_absolute_difference_as_percent_of_the_mean_size": 23.4, "mean_absolute_difference_in_changes_between_members_as_percent_of_their_mean_size": 4.1}, "LDA against r²SCAN+rVV10": {"on_each_member's_sign": {"agree": 3, "disagree": 0}, "on_each_pair's_order": {"agree": 3, "disagree": 0}, "mean_difference": -0.243, "mean_absolute_difference_as_percent_of_the_mean_size": 22.8, "mean_absolute_difference_in_changes_between_members_as_percent_of_their_mean_size": 4.1}, "RPBE against r²SCAN+rVV10": {"on_each_member's_sign": {"agree": 3, "disagree": 0}, "on_each_pair's_order": {"agree": 3, "disagree": 0}, "mean_difference": -0.14, "mean_absolute_difference_as_percent_of_the_mean_size": 13.1, "mean_absolute_difference_in_changes_between_members_as_percent_of_their_mean_size": 4.1}}}, {"quantity": "the electron barrier at the top electrode, with the polarisation pointing away from it, with HSE06's band edges, in eV", "methods_and_checks": ["Each is a shorted, periodic stack at 0 K, relaxed in r²SCAN+rVV10 in VASP from one domain, with interfaces that the learned potential PET-MAD proposed. The other methods are single points on that structure. The electrodes are strained onto the film, by amounts and in cells that can differ between members. An alloy is one ordered arrangement. A stack with an electrode of pure Fe, Co or Ni has collinear spin, and any other has no spin, even if it's magnetic. A barrier is the distance from the Fermi level to the film's band edge, extrapolated to its outermost cations along the straight line of the electrostatic potential at its middle's atoms, whose slope is the field. In a polar (001) fluorite that line is fitted with a tail from each face, which falls to 31% a plane, so its field is the one that the middle would have without the faces' distortions. The values with HSE06's edges are r²SCAN+rVV10's, moved by HSE06's shift of the edge in the film's bulk, so for one bulk their changes are r²SCAN+rVV10's own. These ideal interfaces miss our marks against measured ones, which are rough, oxidised and full of defects. Our 52 barriers with HSE06's edges are a mean of 0.6 eV (28%) off, counting three that we couldn't calculate as wholly wrong, and their changes between electrodes 0.47 eV (94%), with 71% of signs right. In GaN the Fermi level always came out too near the valence band, by up to 1.2 eV. In our own tests, HSE06 in the whole stack differed from its edges alone by a mean of 0.15 eV, and by up to 0.7 (25%). An electrode twice as thick moved two stacks' barriers by up to 0.07 eV (3%), and Quantum ESPRESSO matched VASP's PBEsol barriers to a mean of 0.01 eV (under 1%). Faces of nearly the same energy can have very different barriers, and the search can miss a lower one. Between HfO₂, Hf₀.₅Zr₀.₅O₂ and ZrO₂ on one electrode, beyond the usual shift between those films, 30% of the barriers differed by over 0.25 eV (14% of their mean), and the worst by 2.5 eV, which can reverse the change on switching. So such a difference may come from the face that was found, and not from the film or electrode."], "members": [{"member": "Al₀.₆₇Sc₀.₃₃N", "note": "Its cell has 83 Å², with an electrode strained by up to 5%.", "HSE06's edges on r²SCAN+rVV10's line-up": 2.2}, {"member": "Ga₀.₆₇Sc₀.₃₃N", "note": "Its cell has 85 Å², with an electrode strained by up to 4%.", "HSE06's edges on r²SCAN+rVV10's line-up": 2.58}, {"member": "Zn₀.₆₇Mg₀.₃₃O", "note": "Its cell has 82 Å², with an electrode strained by up to 6%. It has doubts on a band edge that may pin a lower method.", "HSE06's edges on r²SCAN+rVV10's line-up": 0.7}]}, {"quantity": "the electron barrier at the top electrode, with the polarisation pointing away from it, in eV", "methods_and_checks": ["Each is a shorted, periodic stack at 0 K, relaxed in r²SCAN+rVV10 in VASP from one domain, with interfaces that the learned potential PET-MAD proposed. The other methods are single points on that structure. The electrodes are strained onto the film, by amounts and in cells that can differ between members. An alloy is one ordered arrangement. A stack with an electrode of pure Fe, Co or Ni has collinear spin, and any other has no spin, even if it's magnetic. A barrier is the distance from the Fermi level to the film's band edge, extrapolated to its outermost cations along the straight line of the electrostatic potential at its middle's atoms, whose slope is the field. In a polar (001) fluorite that line is fitted with a tail from each face, which falls to 31% a plane, so its field is the one that the middle would have without the faces' distortions. These ideal interfaces miss our marks against measured ones, which are rough, oxidised and full of defects. Our 52 barriers with HSE06's edges are a mean of 0.6 eV (28%) off, counting three that we couldn't calculate as wholly wrong, and their changes between electrodes 0.47 eV (94%), with 71% of signs right. In GaN the Fermi level always came out too near the valence band, by up to 1.2 eV. In our own tests, HSE06 in the whole stack differed from its edges alone by a mean of 0.15 eV, and by up to 0.7 (25%). An electrode twice as thick moved two stacks' barriers by up to 0.07 eV (3%), and Quantum ESPRESSO matched VASP's PBEsol barriers to a mean of 0.01 eV (under 1%). Faces of nearly the same energy can have very different barriers, and the search can miss a lower one. Between HfO₂, Hf₀.₅Zr₀.₅O₂ and ZrO₂ on one electrode, beyond the usual shift between those films, 30% of the barriers differed by over 0.25 eV (14% of their mean), and the worst by 2.5 eV, which can reverse the change on switching. So such a difference may come from the face that was found, and not from the film or electrode."], "members": [{"member": "Al₀.₆₇Sc₀.₃₃N", "note": "Its cell has 83 Å², with an electrode strained by up to 5%.", "r²SCAN+rVV10": 1.86, "PBEsol": 1.55, "LDA": 1.52, "RPBE": 1.65, "TASK": 2.31}, {"member": "Ga₀.₆₇Sc₀.₃₃N", "note": "Its cell has 85 Å², with an electrode strained by up to 4%.", "r²SCAN+rVV10": 2.25, "PBEsol": 1.94, "LDA": 2.0, "RPBE": 2.05}, {"member": "Zn₀.₆₇Mg₀.₃₃O", "note": "Its cell has 82 Å², with an electrode strained by up to 6%. It has doubts on a band edge that may pin a lower method.", "r²SCAN+rVV10": 0.31, "PBEsol": -0.02, "LDA": 0.0, "RPBE": 0.16}], "agreement": {"margin": 0.05, "all methods": {"on_each_member's_sign": {"agree": 2, "disagree": 0, "too_close_to_tell": 1}, "on_each_pair's_order": {"agree": 3, "disagree": 0}}, "PBEsol against r²SCAN+rVV10": {"on_each_member's_sign": {"agree": 2, "disagree": 0, "too_close_to_tell": 1}, "on_each_pair's_order": {"agree": 3, "disagree": 0}, "mean_difference": -0.317, "mean_absolute_difference_as_percent_of_the_mean_size": 21.5, "mean_absolute_difference_in_changes_between_members_as_percent_of_their_mean_size": 1.0}, "LDA against r²SCAN+rVV10": {"on_each_member's_sign": {"agree": 2, "disagree": 0, "too_close_to_tell": 1}, "on_each_pair's_order": {"agree": 3, "disagree": 0}, "mean_difference": -0.3, "mean_absolute_difference_as_percent_of_the_mean_size": 20.4, "mean_absolute_difference_in_changes_between_members_as_percent_of_their_mean_size": 4.6}, "RPBE against r²SCAN+rVV10": {"on_each_member's_sign": {"agree": 3, "disagree": 0}, "on_each_pair's_order": {"agree": 3, "disagree": 0}, "mean_difference": -0.187, "mean_absolute_difference_as_percent_of_the_mean_size": 12.7, "mean_absolute_difference_in_changes_between_members_as_percent_of_their_mean_size": 3.1}}}, {"quantity": "the upward polarisation in the film's middle, as a share of the bulk's at the same strain, after relaxing from the upward state", "methods_and_checks": ["Each is a shorted, periodic stack at 0 K, relaxed in r²SCAN+rVV10 in VASP from one domain, with interfaces that the learned potential PET-MAD proposed. The other methods are single points on that structure. The electrodes are strained onto the film, by amounts and in cells that can differ between members. An alloy is one ordered arrangement. A stack with an electrode of pure Fe, Co or Ni has collinear spin, and any other has no spin, even if it's magnetic. The barriers' changes on switching also miss our mark. Eight are a mean of 0.7 eV (130%) from measured ones, which is worse than guessing no change. SrRuO₃'s screening length on BaTiO₃ is 2.1 and 3.4 times two measured ones. An electrode twice as thick moved two stacks' changes by 0.05 eV (14 and 10%). Faces of nearly the same energy can have very different barriers, and the search can miss a lower one. Between HfO₂, Hf₀.₅Zr₀.₅O₂ and ZrO₂ on one electrode, beyond the usual shift between those films, 30% of the barriers differed by over 0.25 eV (14% of their mean), and the worst by 2.5 eV, which can reverse the change on switching. So such a difference may come from the face that was found, and not from the film or electrode."], "members": [{"member": "Al₀.₆₇Sc₀.₃₃N", "note": "Its cell has 83 Å², with an electrode strained by up to 5%.", "r²SCAN+rVV10": 0.94}, {"member": "Ga₀.₆₇Sc₀.₃₃N", "note": "Its cell has 85 Å², with an electrode strained by up to 4%.", "r²SCAN+rVV10": 0.98}, {"member": "Zn₀.₆₇Mg₀.₃₃O", "note": "Its cell has 82 Å², with an electrode strained by up to 6%. It has doubts on a band edge that may pin a lower method.", "r²SCAN+rVV10": 1.01}]}, {"quantity": "the top electrode's electron barrier with the polarisation pointing away from it, less that with it pointing towards it, in eV", "methods_and_checks": ["Each is a shorted, periodic stack at 0 K, relaxed in r²SCAN+rVV10 in VASP from one domain, with interfaces that the learned potential PET-MAD proposed. The other methods are single points on that structure. The electrodes are strained onto the film, by amounts and in cells that can differ between members. An alloy is one ordered arrangement. A stack with an electrode of pure Fe, Co or Ni has collinear spin, and any other has no spin, even if it's magnetic. A barrier is the distance from the Fermi level to the film's band edge, extrapolated to its outermost cations along the straight line of the electrostatic potential at its middle's atoms, whose slope is the field. In a polar (001) fluorite that line is fitted with a tail from each face, which falls to 31% a plane, so its field is the one that the middle would have without the faces' distortions. A cubic electrode on a perovskite starts from one registry in both polarities, and otherwise each polarity has its own lowest interfaces. A change in their bonding can outweigh the imperfect screening, and reverse the sign. The barriers' changes on switching also miss our mark. Eight are a mean of 0.7 eV (130%) from measured ones, which is worse than guessing no change. SrRuO₃'s screening length on BaTiO₃ is 2.1 and 3.4 times two measured ones. An electrode twice as thick moved two stacks' changes by 0.05 eV (14 and 10%). Faces of nearly the same energy can have very different barriers, and the search can miss a lower one. Between HfO₂, Hf₀.₅Zr₀.₅O₂ and ZrO₂ on one electrode, beyond the usual shift between those films, 30% of the barriers differed by over 0.25 eV (14% of their mean), and the worst by 2.5 eV, which can reverse the change on switching. So such a difference may come from the face that was found, and not from the film or electrode."], "members": [{"member": "Al₀.₆₇Sc₀.₃₃N", "note": "Its cell has 83 Å², with an electrode strained by up to 5%.", "r²SCAN+rVV10": 0.94, "PBEsol": 0.85, "LDA": 0.85, "RPBE": 0.87, "TASK": 1.02}, {"member": "Ga₀.₆₇Sc₀.₃₃N", "note": "Its cell has 85 Å², with an electrode strained by up to 4%.", "r²SCAN+rVV10": 0.5, "PBEsol": 0.46, "LDA": 0.46, "RPBE": 0.47}, {"member": "Zn₀.₆₇Mg₀.₃₃O", "note": "Its cell has 82 Å², with an electrode strained by up to 6%. It has doubts on a band edge that may pin a lower method.", "r²SCAN+rVV10": -0.22, "PBEsol": -0.28, "LDA": -0.28, "RPBE": -0.24}], "agreement": {"margin": 0.05, "all methods": {"on_each_member's_sign": {"agree": 3, "disagree": 0}, "on_each_pair's_order": {"agree": 3, "disagree": 0}}, "PBEsol against r²SCAN+rVV10": {"on_each_member's_sign": {"agree": 3, "disagree": 0}, "on_each_pair's_order": {"agree": 3, "disagree": 0}, "mean_difference": -0.0633, "mean_absolute_difference_as_percent_of_the_mean_size": 11.4, "mean_absolute_difference_in_changes_between_members_as_percent_of_their_mean_size": 4.3}, "LDA against r²SCAN+rVV10": {"on_each_member's_sign": {"agree": 3, "disagree": 0}, "on_each_pair's_order": {"agree": 3, "disagree": 0}, "mean_difference": -0.0633, "mean_absolute_difference_as_percent_of_the_mean_size": 11.4, "mean_absolute_difference_in_changes_between_members_as_percent_of_their_mean_size": 4.3}, "RPBE against r²SCAN+rVV10": {"on_each_member's_sign": {"agree": 3, "disagree": 0}, "on_each_pair's_order": {"agree": 3, "disagree": 0}, "mean_difference": -0.04, "mean_absolute_difference_as_percent_of_the_mean_size": 7.2, "mean_absolute_difference_in_changes_between_members_as_percent_of_their_mean_size": 4.3}}}, {"quantity": "the top electrode's effective screening length, in Å", "methods_and_checks": ["Each is a shorted, periodic stack at 0 K, relaxed in r²SCAN+rVV10 in VASP from one domain, with interfaces that the learned potential PET-MAD proposed. The other methods are single points on that structure. The electrodes are strained onto the film, by amounts and in cells that can differ between members. An alloy is one ordered arrangement. A stack with an electrode of pure Fe, Co or Ni has collinear spin, and any other has no spin, even if it's magnetic. A barrier is the distance from the Fermi level to the film's band edge, extrapolated to its outermost cations along the straight line of the electrostatic potential at its middle's atoms, whose slope is the field. In a polar (001) fluorite that line is fitted with a tail from each face, which falls to 31% a plane, so its field is the one that the middle would have without the faces' distortions. The effective screening length is ε₀ times the barrier's change on switching, over the displacement field's. A cubic electrode on a perovskite starts from one registry in both polarities, and otherwise each polarity has its own lowest interfaces. A change in their bonding can outweigh the imperfect screening, and reverse the sign. The barriers' changes on switching also miss our mark. Eight are a mean of 0.7 eV (130%) from measured ones, which is worse than guessing no change. SrRuO₃'s screening length on BaTiO₃ is 2.1 and 3.4 times two measured ones. An electrode twice as thick moved two stacks' changes by 0.05 eV (14 and 10%). Faces of nearly the same energy can have very different barriers, and the search can miss a lower one. Between HfO₂, Hf₀.₅Zr₀.₅O₂ and ZrO₂ on one electrode, beyond the usual shift between those films, 30% of the barriers differed by over 0.25 eV (14% of their mean), and the worst by 2.5 eV, which can reverse the change on switching. So such a difference may come from the face that was found, and not from the film or electrode."], "members": [{"member": "Al₀.₆₇Sc₀.₃₃N", "note": "Its cell has 83 Å², with an electrode strained by up to 5%.", "r²SCAN+rVV10": 0.043}, {"member": "Ga₀.₆₇Sc₀.₃₃N", "note": "Its cell has 85 Å², with an electrode strained by up to 4%.", "r²SCAN+rVV10": 0.02}, {"member": "Zn₀.₆₇Mg₀.₃₃O", "note": "Its cell has 82 Å², with an electrode strained by up to 6%. It has doubts on a band edge that may pin a lower method.", "r²SCAN+rVV10": -0.012}]}, {"quantity": "the field along the polarisation, in MV/cm", "methods_and_checks": ["Each is a shorted, periodic stack at 0 K, relaxed in r²SCAN+rVV10 in VASP from one domain, with interfaces that the learned potential PET-MAD proposed. The other methods are single points on that structure. The electrodes are strained onto the film, by amounts and in cells that can differ between members. An alloy is one ordered arrangement. A stack with an electrode of pure Fe, Co or Ni has collinear spin, and any other has no spin, even if it's magnetic. A barrier is the distance from the Fermi level to the film's band edge, extrapolated to its outermost cations along the straight line of the electrostatic potential at its middle's atoms, whose slope is the field. In a polar (001) fluorite that line is fitted with a tail from each face, which falls to 31% a plane, so its field is the one that the middle would have without the faces' distortions. A cubic electrode on a perovskite starts from one registry in both polarities, and otherwise each polarity has its own lowest interfaces. A change in their bonding can outweigh the imperfect screening, and reverse the sign. The barriers' changes on switching also miss our mark. Eight are a mean of 0.7 eV (130%) from measured ones, which is worse than guessing no change. SrRuO₃'s screening length on BaTiO₃ is 2.1 and 3.4 times two measured ones. An electrode twice as thick moved two stacks' changes by 0.05 eV (14 and 10%). Faces of nearly the same energy can have very different barriers, and the search can miss a lower one. Between HfO₂, Hf₀.₅Zr₀.₅O₂ and ZrO₂ on one electrode, beyond the usual shift between those films, 30% of the barriers differed by over 0.25 eV (14% of their mean), and the worst by 2.5 eV, which can reverse the change on switching. So such a difference may come from the face that was found, and not from the film or electrode."], "members": [{"member": "Al₀.₆₇Sc₀.₃₃N", "note": "Its cell has 83 Å², with an electrode strained by up to 5%.", "r²SCAN+rVV10": -5.43, "PBEsol": -4.92, "LDA": -4.93, "RPBE": -5.02, "TASK": -5.9}, {"member": "Ga₀.₆₇Sc₀.₃₃N", "note": "Its cell has 85 Å², with an electrode strained by up to 4%.", "r²SCAN+rVV10": -2.74, "PBEsol": -2.53, "LDA": -2.54, "RPBE": -2.59}, {"member": "Zn₀.₆₇Mg₀.₃₃O", "note": "Its cell has 82 Å², with an electrode strained by up to 6%. It has doubts on a band edge that may pin a lower method.", "r²SCAN+rVV10": 1.21, "PBEsol": 1.53, "LDA": 1.52, "RPBE": 1.34}], "agreement": {"margin": 0.3, "all methods": {"on_each_member's_sign": {"agree": 3, "disagree": 0}, "on_each_pair's_order": {"agree": 3, "disagree": 0}}, "PBEsol against r²SCAN+rVV10": {"on_each_member's_sign": {"agree": 3, "disagree": 0}, "on_each_pair's_order": {"agree": 3, "disagree": 0}, "mean_difference": 0.347, "mean_absolute_difference_as_percent_of_the_mean_size": 11.1, "mean_absolute_difference_in_changes_between_members_as_percent_of_their_mean_size": 4.5}, "LDA against r²SCAN+rVV10": {"on_each_member's_sign": {"agree": 3, "disagree": 0}, "on_each_pair's_order": {"agree": 3, "disagree": 0}, "mean_difference": 0.337, "mean_absolute_difference_as_percent_of_the_mean_size": 10.8, "mean_absolute_difference_in_changes_between_members_as_percent_of_their_mean_size": 4.5}, "RPBE against r²SCAN+rVV10": {"on_each_member's_sign": {"agree": 3, "disagree": 0}, "on_each_pair's_order": {"agree": 3, "disagree": 0}, "mean_difference": 0.23, "mean_absolute_difference_as_percent_of_the_mean_size": 7.4, "mean_absolute_difference_in_changes_between_members_as_percent_of_their_mean_size": 4.2}}}]}